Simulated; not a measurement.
{"formula": "Co21Sn2B6", "space_group": "Fm-3m", "property": "pair of antisites", "of": {"defect": "Co and Sn on each other's sites", "charge": 0}, "method": {"name": "r²SCAN supercell, relaxed in a fixed cell", "program": "dft", "known_error": "It wasn't checked against measurement; in seven tests a larger cell changed it by up to 0.34 eV, and may change it by more where the two atoms aren't neighbours or leave their sites."}, "notes": ["Two nearby atoms of unlike elements, from among B, Co and Sn, were exchanged in a ferromagnetic supercell of 116 atoms that repeats every 10.5 Å, and all atoms were relaxed in the fixed cell.", "An element's sites are numbered in the order in which the structure lists them.", "The values leave out spin–orbit coupling.", "The remaining notes are on the crystal's structure and ground state.", "r²SCAN puts the magnetic metals Cr, Fe and Co too low in energy beside many of their compounds, so one that has been made can seem unstable, most of all where that element is among its competing phases. r²SCAN puts grey tin, the reference for Sn, about 0.1 eV per atom too far below white tin, the metal (against the real difference in Mehl et al., arXiv:2010.07168). So a metal's formation energy can be about 0.1 eV too high for each Sn atom, as our fit to measured intermetallics also finds, with a wide scatter. That changes its energy above the hull only where elemental Sn is a competing phase.", "r²SCAN can give a metal moments that are too large, or that the real one lacks, and can choose the wrong order."], "structure": {"cell": {"a": 10.514}, "sites": [["Co", "4a", 0, 0, 0], ["Co", "32f", 0.3856, 0.3856, 0.3856], ["Co", "48h", 0, 0.1704, 0.1704], ["Sn", "8c", 0.25, 0.25, 0.25], ["B", "24e", 0.2737, 0, 0]], "relaxed_in": "r²SCAN", "starting_structure": "a calculated one from the Materials Project"}, "values": {"energy_to_exchange_two_nearby_atoms_eV": 0.5}, "ground_state": {"method": "r²SCAN", "program": "dft", "energy_above_hull_meV_per_atom": 39, "magnetic_order": "ferromagnetic"}, "notes_on_the_results": {"notes": ["The cheapest pair is Co1–Sn (4.55 Å), whose exchange takes 0.50 eV.", "The mean distance to the atoms that were nearest to each site goes from 2.53 to 2.60 Å with Sn on Co1's site (12 Co) and from 2.47 to 2.32 Å with Co on Sn's site (4 Co).", "The exchanged atoms' moments: Co +2.2 μB, against +2.1 on its own site. Each is counted in a sphere whose size follows the atom's shortest bond, so part of a change can come from that. It changes the crystal's net moment by +1.55 μB.", "A learned potential (PET-OMat) gave DFT its first guess, and found no other low minimum by pushing the atoms around this pair, leaving aside any in which it goes back. Further pairs were relaxed only with that potential, which puts Co3–Sn (2.88 Å), Co2–Sn (2.47 Å), B–Co3 (2.10 Å) and 3 more higher, though it can misrank them."]}, "run_times": {"this_property": ["Choice of a supercell: 2 s on 16 vCPUs (AMD EPYC).", "The learned potential PET-OMat, relaxations of a supercell with an antisite pair (116 atoms, 7 defect positions): 42 s on 16 vCPUs (Intel Xeon).", "r²SCAN relaxation in a fixed cell, 2 runs (116 atoms, 3×3×3 k-mesh, spin-polarised): 11 min (4 steps) and 11 min (5 steps) on 16 vCPUs (AMD EPYC).", "r²SCAN single point, 2 runs (spin-polarised): 36 s (29 atoms, 8×8×8 k-mesh) and 7.0 min (116 atoms, 3×3×3 k-mesh) on 16 vCPUs (AMD EPYC).", "r²SCAN single point (29 atoms, 108 k-points, spin-polarised): 42 s on 4 vCPUs (AMD EPYC).", "r²SCAN single point (116 atoms, 128 k-points, spin-polarised): 16 min on 32 vCPUs (AMD EPYC).", "Together these used 17 vCPU-hours.", "Its runs, timed or not, include those on the perfect crystal."]}}